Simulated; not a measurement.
{"formula": "ScPt2In7", "space_group": "I4/mmm", "property": "plasma frequency and Fermi velocity", "method": {"name": "r²SCAN", "program": "The DFT code and BoltzTraP2 26.3.1", "known_error": "In our tests on 28 metals, its plasma frequencies missed the measured ones by 13% in the median and were mostly too high, most of all in the magnets Fe and FeSn, at 1.7 and 2.6 times the measured."}, "notes": ["BoltzTraP2 interpolated the bands from 212 irreducible k-points. The sums over the Fermi surface are at 300 K, without spin–orbit coupling. The plasma frequency is Drude's, unscreened. All electrons are taken to have one mean free path λ, which isn't calculated. Correlations that make electrons heavier are left out."], "values": {"plasma_frequency_eV": 4.9, "rms_fermi_velocity_1e5_m_per_s": 8.41, "resistivity_times_mean_free_path_1e-16_ohm_m2": 18.9, "lowest_plasma_frequency_eV": 3.85, "highest_plasma_frequency_eV": 5.35, "resistivity_times_mean_free_path_along_best_axis_1e-16_ohm_m2": 16.1, "resistivity_times_mean_free_path_along_worst_axis_1e-16_ohm_m2": 28.9}, "structure": {"cell": {"a": 4.551, "c": 21.379}, "sites": [["Sc", "2a", 0, 0, 0], ["Pt", "4e", 0, 0, 0.1729], ["In", "2b", 0, 0, 0.5], ["In", "4d", 0, 0.5, 0.25], ["In", "8g", 0, 0.5, 0.1026]], "relaxed_in": "r²SCAN", "starting_structure": "a calculated one, made by putting other elements into a structure from the Materials Project or the Crystallography Open Database and relaxing it with the learned potential PET-OMat"}, "ground_state": {"method": "r²SCAN", "program": "dft", "energy_above_hull_meV_per_atom": 0, "magnetic_order": "none"}, "notes_on_the_results": {"notes": ["The plasma frequency is 5.35 eV in the ab plane and 3.85 along c, with a root mean square of 4.90. On their own k-mesh, these sums have 0.29 states per eV and atom at the Fermi level.", "The resistivity times λ is 16.1 × 10⁻¹⁶ Ω m² in the ab plane and 28.9 along c, with a harmonic mean of 18.9."]}, "run_times": {"this_property": ["r²SCAN single point with band energies (10 atoms, 243 k-points, bands at 46 k-points): 21 s on 4 vCPUs (AMD EPYC).", "r²SCAN single point with band energies, 4 runs (10 atoms, 243 k-points): from 8 s (bands at 108 k-points) to 25 s (bands at 320 k-points) on 16 vCPUs (AMD EPYC), summing to 68 s.", "BoltzTraP2, band interpolation and Boltzmann transport, 3 runs (10 atoms, 7 bands): from 10 s (46 irreducible k-points) to 11 s (212 irreducible k-points) on 4 vCPUs (AMD EPYC), summing to 32 s.", "Together these used 22 vCPU-minutes."]}}